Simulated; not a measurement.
{"material": "amorphous As₄₉Se₅₁", "family": "selector and phase-change alloys", "design": {"base": "Se", "second": "As", "second_percent": 49, "third": null, "third_percent": 0, "fourth": null, "fourth_percent": 0}, "nominal_atomic_percent": {"As": 49.0, "Se": 51.0}, "method": "A learned potential (a NEP) cooled 6 melts of about 100 atoms (starting temperature 1200 K) at 0.7 K/ps, under 0.3 GPa, and another, PET-MAD, annealed them. r²SCAN+rVV10 then relaxed each glass's atoms and volume at 0 K. The melts were cooled under a load, which was chosen to bring six trial glasses near their measured densities. So fast a quench leaves more disorder than a real glass has, and the composition may really crystallise or unmix. VASP then calculated the cells in r²SCAN+rVV10 at one k-point, without spin. A learned potential proposes how the ions follow a strain or a field, and directions in which it slides are pinned. That can leave one cell's modulus a fifth too high. The moduli are Voigt's averages, an upper bound. Neighbours are counted within 0.4 Å of the sum of their covalent radii but not across four-membered rings, and their means are over the atoms. The mean bond length averages each kind of bond's median. The formation energy is from the elements' crystals and molecules, with no correction. The electrons' responses are plain r²SCAN's. The spectrum is of independent electrons on a finer mesh, with the empty bands raised by HSE06's shift. Tauc's line is fitted where α is 100,000 to 400,000 per cm. The index is at 1550 nm, from that spectrum alone. The index leaves out the defects' absorption, below the Tauc gap or under 0.25 eV in r²SCAN. A nearly gapless cell's index can be a fifth from the others'.", "check_against_measurements": {"summary": "Against measurements on chalcogenide films and glasses, this method's mean error, and its root-mean-square error in a change, were: density 3% low and 4% (32 cases, and 1 with no value); Young's modulus 14% low and 20% (32 cases); index 7% high and 11% (18 cases); dielectric constant κ 4% high and 24% (8 cases, and 2 with no value); Tauc gap 22% low and 29% (27 cases). Over amorphous materials of all sorts, they were 1% high and 2% for 50 bond lengths, and 1% high and 13% for 53 coordination numbers. Between like materials the Tauc gap did no better than predicting no change. There were too few cases to judge dielectric constant κ. No formation energy or thermal conductivity was compared.", "properties": {"density": {"bar": "met", "least_change_taken_as_resolved": "10%"}, "Young's modulus": {"bar": "missed, with an error in a change of 20%, against a bar of 13% and 44% for predicting no change", "least_change_taken_as_resolved": "22%"}, "refractive index": {"bar": "missed, with an error in a change of 11%, against a bar of 3.5% and 22% for predicting no change", "least_change_taken_as_resolved": "13%"}, "mean bond length": {"bar": "missed, with an error in a change of 2.7% among films, against a bar of 2% and 22% for predicting no change", "least_change_taken_as_resolved": "4%"}, "mean coordination number": {"bar": "missed, with an error in a change of 13% (15% among films), against a bar of 10% and 69% for predicting no change", "least_change_taken_as_resolved": "17%"}}, "failed": {"Tauc gap, between like materials": "an error in a change of 29%, against a bar of 9% and 24% for predicting no change"}}, "remarks": ["Tauc's line is fitted to the cells' mean r²SCAN spectrum of independent electrons, raised by that much, where α is 100,000 to 400,000 cm⁻¹."], "density_g_per_cm3": {"mean": 4.468, "standard_error": 0.019, "cells": 6}, "youngs_modulus_gpa": {"mean": 16.971, "standard_error": 0.794, "cells": 6}, "refractive_index": {"mean": 3.0, "standard_error": 0.01, "cells": 4}, "static_dielectric_constant": {"mean": 11.989, "standard_error": 0.284, "cells": 4}, "tauc_gap_ev": {"mean": 1.383, "standard_error": 0.029, "cells": 4}, "mean_coordination": {"mean": 2.487, "standard_error": 0.003, "cells": 6}, "mean_bond_length_angstrom": {"mean": 2.439, "standard_error": 0.001, "cells": 6}, "formation_energy_ev_per_atom": {"mean": -0.018, "standard_error": 0.004, "cells": 6}, "neighbours": {"As": {"As": {"number": 0.952, "median_distance_angstrom": 2.509}, "Se": {"number": 2.054, "median_distance_angstrom": 2.424}}, "Se": {"As": {"number": 1.974, "median_distance_angstrom": 2.424}}}, "spectrum": {"note": "Near and below the gap it includes the defect states that so fast a quench leaves.", "photon_energy_ev": [0.4, 0.9, 1.4, 1.9, 2.4, 2.9, 3.4, 3.9, 4.4], "epsilon_2": [0.0, 0.381, 0.479, 2.348, 5.435, 8.066, 9.526, 10.321, 10.636]}, "notes_on_the_results": {"remarks": ["HSE06's highest filled and lowest empty levels at Γ, which may be a defect's, lie 1.64, 1.57, 1.03, 0.67 eV apart in the cells. It puts the six levels on each side of the gap 0.46 eV further apart, on average, than r²SCAN does.", "The cells' own indices are 2.999, 2.973, 3.009, 3.017, and those cells' mean density is 4.476 g/cm³."]}, "run_times": ["melt and quench on a learned NEP in LAMMPS, and an anneal on PET-MAD-S 1.6, 6 runs (98 to 102 atoms): 690 to 1,155 s each on 4 vCPUs (AMD EPYC).", "r²SCAN+rVV10 relaxation in VASP, 6 runs (98 to 102 atoms): 439 to 1,670 s each on 16 vCPUs (AMD EPYC, Intel Xeon).", "r²SCAN response to a field in VASP, 4 runs (98 to 102 atoms): 1,328 to 3,467 s each on 16 vCPUs (AMD EPYC).", "r²SCAN+rVV10 force constants in VASP, 4 runs (98 to 102 atoms): 417 to 703 s each on 16 vCPUs (AMD EPYC, Intel Xeon).", "r²SCAN+rVV10 elastic constants in VASP, 6 runs (98 to 102 atoms): 652 to 1,310 s each on 16 vCPUs (AMD EPYC, Intel Xeon).", "HSE06 levels in VASP, 4 runs (98 to 102 atoms): 167 to 212 s each on 16 vCPUs (AMD EPYC, Intel Xeon).", "r²SCAN optical spectrum in VASP, 4 runs (98 to 102 atoms): 366 to 846 s each on 16 vCPUs (AMD EPYC, Intel Xeon)."]}